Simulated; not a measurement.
{"material": "amorphous Si₈₂P₁₃Al₅ oxide", "family": "silicate glasses and oxynitrides", "design": {"base": "Si", "second": "Al", "second_percent": 5, "third": "P", "third_percent": 13, "fourth": null, "fourth_percent": 0, "nitrogen": 0}, "nominal_atomic_percent": {"Al": 1.64, "O": 67.11, "P": 4.28, "Si": 26.97}, "method": "One cell of this glass, which learned potentials quenched from the melt and DFT then relaxed. One cell's values scatter about the glass's. Springs kept the hot anions from pairing. So fast a quench leaves more disorder than a real glass has, and the composition may really crystallise or unmix. VASP then calculated the cells in r²SCAN+rVV10 at one k-point, without spin. A cell counts as relaxed if no force is over 0.15 eV/Å. A learned potential proposes how the ions follow a strain or a field, and directions in which it slides are pinned. That can leave one cell's modulus a fifth too high. The moduli are Voigt's averages, an upper bound. Neighbours are counted within 1.32 times the cation's usual distance to its three nearest anions, and their means are over the cations. The mean bond length averages each kind of bond's median. The formation energy is from the elements' crystals and molecules, whose runs had their own cutoff and k-meshes, with no correction. The electrons' responses are plain r²SCAN's. The spectrum is of independent electrons on a finer mesh, with the empty bands raised by HSE06's shift. Tauc's line is fitted where α is 30,000 to 200,000 per cm, and no gap is given where it ends well below the cells' lowest transitions. The index is at 633 nm, from ε∞ in a finite field, with that spectrum's dispersion.", "check_against_measurements": {"summary": "Against measurements on dense films and bulk glasses of oxides and oxynitrides, this method's mean error, and its root-mean-square error in a change, were: density 1% low and 5% (45 cases); Young's modulus 18% low and 21% (29 cases); index 1% high and 3% (34 cases); dielectric constant κ 3% low and 37% (76 cases); Tauc gap 13% low and 23% (31 cases, and 1 with no value). Over amorphous materials of all sorts, they were 1% high and 2% for 50 bond lengths, and 1% high and 13% for 53 coordination numbers. No formation energy or thermal conductivity was compared.", "properties": {"density": {"bar": "met", "least_change_taken_as_resolved": "12%"}, "Young's modulus": {"bar": "missed, with an error in a change of 21% (23% among films), against a bar of 11% and 64% for predicting no change", "least_change_taken_as_resolved": "26%"}, "refractive index": {"bar": "missed, with an error in a change of 4.1% among films, against a bar of 3.5% and 19% for predicting no change", "least_change_taken_as_resolved": "7%"}, "dielectric constant κ": {"bar": "missed, with an error in a change of 37% (45% among films), against a bar of 15% and 90% for predicting no change", "least_change_taken_as_resolved": "45%"}, "Tauc gap": {"bar": "missed, with an error in a change of 23%, against a bar of 9% and 39% for predicting no change", "least_change_taken_as_resolved": "26%"}, "mean bond length": {"bar": "missed, with an error in a change of 2.7% among films, against a bar of 2% and 22% for predicting no change", "least_change_taken_as_resolved": "4%"}, "mean coordination number": {"bar": "missed, with an error in a change of 13% (15% among films), against a bar of 10% and 69% for predicting no change", "least_change_taken_as_resolved": "17%"}}}, "atoms_in_the_cell": {"Al": 2, "O": 67, "P": 4, "Si": 27}, "density_g_per_cm3": 2.408, "youngs_modulus_gpa": 73.04, "mean_coordination": 4.0, "mean_bond_length_angstrom": 1.617, "formation_energy_ev_per_atom": -2.865, "static_dielectric_constant": 4.235, "refractive_index": 1.507, "tauc_gap_ev": 6.77, "bulk_modulus_gpa": 45.677, "shear_modulus_gpa": 29.607, "electronic_dielectric_constant": 2.245, "hse06_gap_between_levels_at_gamma_ev": 4.651, "failures": [], "structure_from_the_learned_potential": {"cubic_cell_side_angstrom": 11.226, "positions_angstrom": {"Al": [[7.442, 0.994, 4.559], [10.67, 6.422, 9.775]], "O": [[0.611, 9.654, 10.943], [4.62, 11.139, 9.845], [6.579, 1.862, 1.44], [3.529, 2.73, 3.995], [3.539, 8.196, 1.33], [6.11, 7.657, 9.976], [10.694, 2.106, 10.156], [10.913, 3.59, 1.278], [2.004, 3.821, 10.61], [2.904, 4.167, 1.972], [4.059, 0.116, 4.138], [3.433, 5.399, 9.177], [6.382, 1.715, 7.616], [10.874, 1.629, 5.361], [2.43, 0.845, 10.785], [7.259, 10.622, 5.16], [6.471, 4.206, 11.008], [7.51, 9.272, 2.857], [2.806, 9.052, 3.558], [6.0, 1.889, 4.404], [1.16, 3.034, 3.382], [9.892, 5.578, 8.509], [3.44, 9.544, 5.95], [9.911, 7.834, 6.521], [1.548, 3.198, 6.119], [10.087, 3.928, 6.421], [1.7, 0.258, 6.207], [7.66, 8.0, 5.099], [3.843, 2.069, 8.754], [9.043, 1.925, 0.784], [1.139, 8.015, 2.035], [8.029, 3.748, 7.919], [5.11, 3.982, 7.553], [9.841, 6.304, 0.014], [8.417, 1.013, 3.157], [0.236, 7.766, 4.404], [7.609, 6.063, 1.464], [0.301, 0.991, 1.123], [1.167, 6.18, 9.95], [0.711, 6.04, 6.281], [5.83, 9.142, 0.817], [5.209, 9.241, 8.087], [1.045, 8.816, 6.687], [4.167, 1.748, 6.258], [8.352, 2.142, 5.76], [3.135, 5.309, 6.578], [2.673, 1.576, 2.065], [5.241, 6.613, 7.663], [5.609, 4.225, 1.964], [7.831, 10.902, 0.866], [10.466, 10.748, 9.066], [0.361, 5.541, 2.96], [2.647, 10.105, 8.342], [3.821, 8.638, 10.218], [8.959, 1.318, 8.215], [9.787, 7.311, 2.416], [0.388, 1.592, 7.884], [2.134, 10.318, 1.598], [8.278, 5.829, 6.395], [5.359, 8.993, 4.273], [5.11, 6.495, 0.654], [10.505, 8.241, 9.233], [4.593, 2.29, 0.011], [8.393, 8.424, 0.528], [9.923, 3.583, 3.803], [7.519, 7.973, 7.74], [1.32, 4.41, 8.283]], "P": [[2.448, 8.863, 2.057], [1.99, 4.902, 9.634], [2.62, 2.991, 2.762], [10.976, 9.524, 9.793]], "Si": [[4.477, 1.594, 4.673], [9.835, 2.854, 5.239], [2.163, 10.01, 6.79], [7.343, 9.424, 1.26], [4.077, 9.788, 9.121], [4.267, 5.348, 7.753], [1.865, 0.608, 1.046], [6.219, 5.383, 0.954], [5.773, 3.076, 0.786], [9.099, 4.842, 7.37], [10.584, 2.185, 0.549], [0.197, 7.586, 6.001], [8.892, 6.98, 1.086], [4.872, 2.387, 7.555], [6.03, 7.857, 8.395], [4.972, 7.994, 0.01], [8.331, 7.448, 6.44], [0.93, 1.689, 6.364], [10.428, 1.236, 8.862], [6.965, 9.256, 4.369], [11.184, 3.992, 2.817], [7.88, 2.237, 7.438], [0.061, 7.131, 2.941], [7.967, 1.096, 1.626], [1.623, 4.74, 6.729], [3.875, 1.32, 10.19], [3.981, 9.766, 4.464]]}}, "structure_relaxed_by_dft": {"cubic_cell_side_angstrom": 11.146, "positions_angstrom": {"Al": [[7.414, 0.993, 4.507], [10.681, 6.394, 9.751]], "O": [[10.686, 9.642, 0.353], [4.581, 11.095, 9.821], [6.483, 1.753, 1.421], [3.503, 2.704, 3.932], [3.496, 8.12, 1.294], [6.034, 7.581, 9.918], [10.611, 2.215, 10.03], [10.793, 3.649, 1.246], [2.064, 3.716, 10.485], [2.868, 4.076, 1.883], [4.108, 0.13, 4.075], [3.482, 5.338, 9.095], [6.371, 1.672, 7.595], [10.803, 1.612, 5.306], [2.324, 0.867, 10.632], [7.158, 10.543, 5.088], [6.399, 4.13, 10.942], [7.492, 9.18, 2.81], [2.732, 9.135, 3.425], [6.007, 1.946, 4.359], [1.135, 2.986, 3.321], [9.898, 5.578, 8.471], [3.432, 9.439, 5.852], [9.852, 7.785, 6.481], [1.569, 3.186, 6.024], [10.051, 3.909, 6.387], [1.732, 0.256, 6.073], [7.579, 7.923, 5.085], [3.831, 2.096, 8.677], [8.923, 1.967, 0.714], [1.119, 7.923, 1.969], [8.071, 3.663, 7.96], [5.16, 3.967, 7.458], [9.82, 6.219, 0.049], [8.388, 0.989, 3.1], [0.248, 7.78, 4.36], [7.576, 5.927, 1.494], [0.25, 1.065, 1.093], [1.246, 6.096, 9.932], [0.731, 6.009, 6.194], [5.749, 9.109, 0.81], [5.217, 9.229, 8.041], [1.064, 8.762, 6.648], [4.165, 1.743, 6.202], [8.308, 2.118, 5.733], [3.163, 5.288, 6.491], [2.633, 1.479, 2.059], [5.249, 6.607, 7.562], [5.563, 4.145, 1.997], [7.832, 10.789, 0.8], [10.585, 10.708, 9.174], [0.378, 5.517, 2.99], [2.679, 10.109, 8.243], [3.763, 8.585, 10.124], [8.958, 1.202, 8.135], [9.684, 7.259, 2.423], [0.457, 1.561, 7.811], [1.993, 10.172, 1.325], [8.209, 5.771, 6.421], [5.303, 8.88, 4.138], [5.08, 6.435, 0.688], [10.651, 8.219, 9.318], [4.475, 2.277, 0.064], [8.244, 8.263, 0.469], [9.828, 3.573, 3.772], [7.517, 7.956, 7.735], [1.362, 4.391, 8.196]], "P": [[2.384, 8.81, 1.958], [2.046, 4.829, 9.55], [2.588, 2.924, 2.707], [10.616, 9.492, 10.071]], "Si": [[4.49, 1.609, 4.62], [9.771, 2.843, 5.208], [2.176, 9.949, 6.711], [7.285, 9.332, 1.217], [4.061, 9.758, 9.056], [4.299, 5.325, 7.658], [1.787, 0.617, 0.98], [6.167, 5.303, 0.98], [5.7, 3.007, 0.808], [9.079, 4.802, 7.376], [10.465, 2.258, 0.495], [0.215, 7.556, 5.955], [8.822, 6.878, 1.086], [4.884, 2.378, 7.493], [6.013, 7.831, 8.344], [4.896, 7.93, 0.029], [8.28, 7.392, 6.422], [0.961, 1.676, 6.281], [10.426, 1.22, 8.806], [6.904, 9.161, 4.306], [11.091, 3.984, 2.793], [7.879, 2.172, 7.42], [0.045, 7.098, 2.927], [7.92, 1.063, 1.571], [1.65, 4.72, 6.637], [3.796, 1.349, 10.108], [3.959, 9.703, 4.37]]}}, "run_times": ["melt and quench on the learned potential PET-MAD-S 1.6 (with VASP's single points, to correct its pressure), 6 runs (100 to 101 atoms): 7,460 to 8,152 s each on 4 vCPUs (AMD EPYC).", "r²SCAN+rVV10 relaxation in VASP, 6 runs (100 to 101 atoms): 239 to 977 s each on 16 vCPUs (AMD EPYC, Intel Xeon).", "r²SCAN response to a field in VASP, 4 runs (100 to 101 atoms): 810 to 1,958 s each on 16 vCPUs (AMD EPYC, Intel Xeon).", "r²SCAN+rVV10 force constants in VASP, 4 runs (100 to 101 atoms): 656 to 1,078 s each on 16 vCPUs (AMD EPYC, Intel Xeon).", "r²SCAN+rVV10 elastic constants in VASP, 6 runs (100 to 101 atoms): 662 to 1,208 s each on 16 vCPUs (AMD EPYC, Intel Xeon).", "HSE06 levels in VASP, 4 runs (100 to 101 atoms): 146 to 202 s each on 16 vCPUs (AMD EPYC, Intel Xeon).", "r²SCAN optical spectrum in VASP, 4 runs (100 to 101 atoms): 492 to 904 s each on 16 vCPUs (AMD EPYC, Intel Xeon).", "r²SCAN response to a field in VASP (again, by damped steps, as the Born charges had missed their sum rule), 2 runs (100 to 101 atoms): 2,487 to 3,871 s each on 16 vCPUs (AMD EPYC)."]}